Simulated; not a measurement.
{"formula": "C3H3O3N2Br", "space_group": "P2_1/m", "property": "orbital make-up of the electronic states", "method": {"name": "r²SCAN+rVV10, with Löwdin's projections of the states", "program": "our DFT code", "known_error": "In our tests on 61 crystals, our DFT code and VASP agreed within 0.05 eV on a centre and 1 point on a share nine times in ten, but another choice of orbitals often changes a share by 10 to 60% of itself, and typically moves a centre by 0.1 eV, or by 0.3 for an early metal's d and 0.7 for a metal's p."}, "notes": ["Our DFT code projects the states on free atoms' orbitals, made orthogonal by Löwdin's method, and our own script averages over energy, so counts and shares are approximate.", "A shell's centre is the mean energy of the middle 80% of its filled states, over all its element's atoms, and its marks are the means around their 10% and 90% points. Its count includes its share of the bonds, so a formally empty shell has one too.", "Energies are from the valence-band top, and states are counted down to −12 eV. A shell may have gaps between its marks, so its centre is a mean and needn't be a level. Weight in a distant band can pull a mark far out, and the centre too.", "The shares of the highest filled and the lowest empty state are means over any states that are degenerate with them. Those within 0.3 eV can differ, since a flatter band nearby can outweigh that state.", "The rest of the states lies in shells that aren't named, such as most elements' outer s, or in no orbital, as between the atoms.", "These states are calculated without spin–orbit coupling, which would split Br 4p.", "The remaining notes are on the crystal's structure and ground state.", "In a crystal of molecules, the gap in r²SCAN+rVV10 was typically 35 to 45% narrower than by G₀W₀ in our tests."], "caution": "Some of these results are doubtful; see the notes after them.", "values": {"filled_shells": {"C 2p": {"electrons_per_atom": 2.5, "centre_eV": -5.68, "lower_mark_eV": -10.0, "upper_mark_eV": -1.8}, "H 1s": {"electrons_per_atom": 0.7, "centre_eV": -5.22, "lower_mark_eV": -9.6, "upper_mark_eV": -2.8}, "O 2p": {"electrons_per_atom": 4.2, "centre_eV": -4.74, "lower_mark_eV": -9.0, "upper_mark_eV": -0.9}, "N 2p": {"electrons_per_atom": 2.8, "centre_eV": -5.61, "lower_mark_eV": -10.8, "upper_mark_eV": -0.7}, "Br 4p": {"electrons_per_atom": 4.9, "centre_eV": -2.93, "lower_mark_eV": -6.5, "upper_mark_eV": -0.9}}, "shares_within_0.3_eV_of_the_valence_band_top_percent": {"O 2p": 38, "N 2p": 26, "Br 4p": 22, "C 2p": 12, "the rest": 1}, "shares_within_0.3_eV_of_the_conduction_band_bottom_percent": {"N 2p": 43, "O 2p": 29, "C 2p": 22, "Br 4p": 2, "the rest": 4}, "shares_of_the_highest_filled_state_percent": {"O 2p": 37, "Br 4p": 26, "N 2p": 25, "C 2p": 12, "the rest": 1}, "shares_of_the_lowest_empty_state_percent": {"N 2p": 44, "O 2p": 28, "C 2p": 21, "Br 4p": 2, "H 1s": 1, "the rest": 3}}, "structure": {"cell": {"a": 6.731, "b": 6.112, "c": 6.959, "beta": 106.7}, "sites": [["C", "2e", 0.0471, 0.25, 0.2123], ["C", "2e", 0.5998, 0.25, 0.7608], ["C", "2e", 0.7365, 0.25, 0.9587], ["H", "2e", 0.2109, 0.25, 0.2223], ["H", "4f", 0.0056, 0.1034, 0.2814], ["O", "2e", 0.2348, 0.25, 0.6601], ["O", "2e", 0.4271, 0.25, 0.9903], ["O", "2e", 0.9394, 0.25, 0.9994], ["N", "2e", 0.4079, 0.25, 0.7764], ["N", "2e", 0.6354, 0.25, 0.0938], ["Br", "2e", 0.6554, 0.25, 0.5166]], "relaxed_in": "r²SCAN+rVV10", "starting_structure": "a measured one from the Crystallography Open Database"}, "ground_state": {"method": "r²SCAN+rVV10", "program": "our DFT code", "energy_above_hull_meV_per_atom": 672, "magnetic_order": "none"}, "notes_on_the_results": {"notes": ["What a shell has below the lowest energy that is counted, as in the 2s bands of N, O and F, is left out, so its count can be short. That limit may run through a band here, so the marks and centres of N 2p may depend on it.", "The remaining notes are on the crystal's structure and ground state.", "Its volume ends 5% smaller than in the measured structure from which it began. The calculation leaves out thermal and zero-point expansion.", "The crystal's relaxation began in space group P2_1 with 24 atoms in the primitive cell, and ended within 0.03 Å of the higher symmetry of space group P2_1/m."]}, "run_times": {"this_property": ["Our DFT code, r²SCAN+rVV10 single point with density of states (24 atoms, 4×4×4 k-mesh, 9×9×9 k-mesh for the density of states): 92 s on 16 vCPUs (Intel Xeon)."]}}